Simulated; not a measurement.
{"property": "hyperfine couplings of a paramagnetic defect, as ESR and ENDOR would see them", "host": "α-quartz SiO₂", "formula": "SiO2", "defect": "Al on a site of Si next to C on a site of Si", "symbol": "Al_Si–C_Si", "charge": 1, "spin_S": "1", "method": "Every coupling is calculated by DFT, and not measured, in the plane-wave PAW program VASP 6.6.1 (a patched build), with the tensors as in Szász, Hornos, Marsman and Gali (Phys. Rev. B 88, 075202). Each is under its method's name: the screened hybrid HSE06; DD-PBE0, an unscreened hybrid with a share of 1/ε∞ = 0.417 of exact exchange (with ε∞ from r²SCAN in our DFT code); the meta-GGA r²SCAN; or the GGA PBEsol. With less exact exchange a trapped carrier tends to spread further. The cell has 144 sites, on r²SCAN's lattice from our DFT code, with the Γ point alone, a cutoff of 400 eV and the PAW files Al_GW, C, O and Si_GW. The starting structure and the spin came from an earlier search over sites, shapes and spins, in r²SCAN and HSE06 in our DFT code. HSE06 relaxed it at that spin, aiming at forces under 0.05 eV/Å. Each method was then made self-consistent at that one structure and spin, from HSE06's orbitals. The contact term includes VASP's perturbative term for the core's polarisation at C and O, which VASP finds with a GGA's potential in every method. It leaves out the frozen core's polarisation at Al and Si. No zero-field splitting is given, since this method can't give one for spins on heavier atoms or on separate anions. The calculation is scalar-relativistic, with no spin–orbit coupling, and so has no g shift and no orbital term. It has no vibrations either. Nuclear spins, moments and abundances are from EasySpin's table, after Stone (IAEA INDC(NDS)-0658 and 0650).", "lab_check": "For nuclei other than transition-metal guests' own, the method passed its check against 73 measured couplings of 45 centres: HSE06's median error in a coupling's size was 7%, with 65 within 30%. DD-PBE0's was 7%, r²SCAN's 10% and PBEsol's 19%. HSE06's median error in 16 measured quadrupole couplings' sizes was 8%, and 58 of 71 centres had the point group of their source's model. Signs weren't checked, and many of the measured values were read from abstracts or from others' tables. Another 8 measured centres have no finished calculation.", "known_error": "In tests in HSE06 on a few centres, the largest coupling of the atom with the most spin changed by up to 7% in a cell twice as large (5 centres, in SiC, AlN, Si₃N₄ and HfO₂), by up to 3% with a higher cutoff and finer grids (9 centres), and by under 1% when relaxed further (10). In the first two of those tests, weaker couplings changed by up to 11% and 6%. All of those were at the Γ point. For five more centres in smaller cells of InGaZnO₄, In₂O₃ and ZnO, three of them at a mean-value point, the higher cutoff and finer grids changed none by over 4%. In narrower gaps the spin reaches further, and the errors are larger: for Se⁺ in Si, in PBEsol, 512 sites on a mesh changed the nearest Si's coupling by about 20%, and a weaker one by over a factor of two. Each PAW file was tested on a few small radicals or free ions, against all-electron X2C in PySCF in the same functional, with the coupling's operator by our own code. Each isotope below has VASP's error in a for the worst test with s-like spin, and for the worst with pure p or d spin, whose a comes from polarisation alone, where there was such a test. Those errors are percentages of the all-electron HSE06 value, and a positive one lies on the side away from zero. With p or d spin, much of r²SCAN's and PBEsol's difference from HSE06 in a is this error in the core's treatment, so b and the atoms' spins compare the functionals more fairly. The field gradients weren't tested in that way. Quadrupole couplings of B, Zn, Ga, Ge and In may be somewhat off. Searching 61 defects again, with three times the random moves, found a lower state at 7 of their 183 stable charges (4%).", "definitions": "Couplings are for H = S·A·I, with the state's whole spin S, and include the sign of the isotope's magnetic moment. The isotropic part a is the contact term. The axial part b is half of the dipolar principal value of largest size, so an axial tensor has a + 2b along its axis and a − b across it. At g = 2, 28.0 MHz splits a line by 1 mT. Vzz is the electric field gradient's principal value of largest size, and η is |Vxx − Vyy|/|Vzz|. In the methods other than HSE06, b and Vzz are from the principal values whose axes lie nearest to HSE06's. An atom's spin is the net spin, in electrons, of all the space that is nearer to it than to any other atom, so a vacancy's is shared among its neighbours. The parts by angular momentum are those within its PAW sphere, which misses much of a diffuse orbital and can take in some of a neighbour's. Places are in Å from the defect's middle. They and the axes are in the Cartesian frame of the primitive cell below. A small v is a vacancy.", "notes": ["The quadrupole coupling of Al may be somewhat too small, through its PAW file."], "structure_in_HSE06": {"in_words": "One Al lies on a 4-fold site of Si, with 4 O at 1.68 to 1.81 Å. One C lies 0.76 Å from a 4-fold site of Si, with 3 O at 1.25 to 1.29 Å. Those two atoms are 2.94 Å apart.", "atoms_as_element_x_y_z_spin": ["Al 0.54 -1.18 0.69 -0.01", "C -0.54 1.18 -0.69 0.00", "O -0.20 0.35 0.18 0.01", "O 0.11 1.28 -1.80 0.00", "O -1.52 2.00 -0.48 0.00", "O 1.94 -0.97 1.59 0.08", "O 0.50 -2.41 -0.48 0.10", "O -0.62 -1.85 1.91 0.71", "O -2.07 -0.57 -1.66 0.93"]}, "spin_on_all_atoms_by_element": {"HSE06": {"Al": -0.01, "C": 0.0, "O": 2.03, "Si": -0.02}, "DD-PBE0": {"Al": -0.01, "C": 0.0, "O": 2.03, "Si": -0.01}, "r²SCAN": {"Al": -0.01, "C": 0.0, "O": 2.04, "Si": -0.03}, "PBEsol": {"Al": -0.01, "C": 0.0, "O": 2.03, "Si": -0.02}}, "isotopes": {"²⁷Al": {"I": "5/2", "γ/2π_MHz/T": 11.103, "Q_barn": 0.1466, "natural_abundance_percent": 100.0, "tests_on_radicals": {"with s-like spin": {"all_electron_a_in_HSE06_MHz": 640, "VASP's_error_percent": {"HSE06": -1, "r²SCAN": -5, "PBEsol": 0}}, "with pure p spin": {"all_electron_a_in_HSE06_MHz": -118, "VASP's_error_percent": {"HSE06": 4, "r²SCAN": 11, "PBEsol": -4}}, "VASP's_error_in_b_in_HSE06_percent": 0}}, "¹³C": {"I": "1/2", "γ/2π_MHz/T": 10.708, "natural_abundance_percent": 1.07, "tests_on_radicals": {"with s-like spin": {"all_electron_a_in_HSE06_MHz": 288, "VASP's_error_percent": {"HSE06": 1, "r²SCAN": 9, "PBEsol": 5}}, "with pure p spin": {"all_electron_a_in_HSE06_MHz": 83.2, "VASP's_error_percent": {"HSE06": 5, "r²SCAN": 40, "PBEsol": 19}}, "VASP's_error_in_b_in_HSE06_percent": 3}}, "¹⁷O": {"I": "5/2", "γ/2π_MHz/T": -5.774, "Q_barn": -0.0256, "natural_abundance_percent": 0.038, "tests_on_radicals": {"with s-like spin": {"all_electron_a_in_HSE06_MHz": -275, "VASP's_error_percent": {"HSE06": 3, "r²SCAN": 15, "PBEsol": 6}}, "with pure p spin": {"all_electron_a_in_HSE06_MHz": -58.8, "VASP's_error_percent": {"HSE06": 5, "r²SCAN": 69, "PBEsol": 19}}, "VASP's_error_in_b_in_HSE06_percent": 2}}, "²⁹Si": {"I": "1/2", "γ/2π_MHz/T": -8.465, "natural_abundance_percent": 4.6832, "tests_on_radicals": {"with s-like spin": {"all_electron_a_in_HSE06_MHz": -416, "VASP's_error_percent": {"HSE06": 1, "r²SCAN": -5, "PBEsol": 2}}, "with pure p spin": {"all_electron_a_in_HSE06_MHz": -145, "VASP's_error_percent": {"HSE06": 3, "r²SCAN": -15, "PBEsol": 8}}, "VASP's_error_in_b_in_HSE06_percent": -1}}}, "about_the_shells": "No symmetry was imposed on the runs. The approximate point group has those of the crystal's operations that keep the nearby atoms within 0.07 Å (0.2 Å in a flexible network, if its bonds match), and the main spins and their couplings within 15%, in HSE06 or on a mesh if one was run. Spins and tensors are averaged over it, since the supercell and its k-point often have less symmetry than the defect. Where they split like nuclei by more than that, the group found is too low. A shell is the nuclei of one element that lie about as far from the defect's middle and whose principal values match within about 5% of the largest, by symmetry or by chance. Its values are their mean, and its place, neighbours and axis are those of one of them. Only the defect's own atoms, those with the most spin and the most strongly coupled are given, and none that lies nearly as close to the defect's image in the next cell. The values are for one frozen structure, whose spin can be gathered on fewer atoms than ESR finds. A real centre that hops or tunnels between like distortions shows their average, and one on another of the host's sites may differ.", "approximate_point_group": "C1", "shells": [{"nucleus": "²⁷Al", "count": 1, "role": "the defect's own", "place_Å": "0.54 -1.18 0.69", "from_the_nearest_atom_with_the_most_spin_Å": 3.56, "neighbours": "4 O at 1.68 to 1.81 Å", "spin_on_each_atom": {"HSE06": -0.013, "DD-PBE0": -0.01, "r²SCAN": -0.013, "PBEsol": -0.008}, "spin_in_its_sphere_in_HSE06": {"s": -0.003, "p": -0.007, "d": -0.004}, "isotropic_a_MHz": {"HSE06": -13.6, "DD-PBE0": -13.2, "r²SCAN": -13.7, "PBEsol": -10.9}, "axial_b_MHz": {"HSE06": -0.36, "DD-PBE0": -0.44, "r²SCAN": -0.24, "PBEsol": -0.23}, "principal_values_in_HSE06_MHz": [-14.3, -13.4, -13.0], "axis_of_b_in_HSE06": "0.01 0.86 0.50", "quadrupole_coupling_eQVzz/h_MHz": {"HSE06": -12.6, "DD-PBE0": -13.8, "r²SCAN": -11.3, "PBEsol": -10.9}, "η_in_HSE06": 0.75}, {"nucleus": "¹³C", "count": 1, "role": "the defect's own", "place_Å": "-0.54 1.18 -0.69", "from_the_nearest_atom_with_the_most_spin_Å": 2.52, "neighbours": "3 O at 1.25 to 1.29 Å", "spin_on_each_atom": {"HSE06": -0.002, "DD-PBE0": -0.002, "r²SCAN": -0.002, "PBEsol": -0.002}, "isotropic_a_MHz": {"HSE06": -0.17, "DD-PBE0": -0.14, "r²SCAN": -0.23, "PBEsol": -0.23}, "core's_part_of_a_in_HSE06_MHz": 0.03, "axial_b_MHz": {"HSE06": 0.45, "DD-PBE0": 0.47, "r²SCAN": 0.44, "PBEsol": 0.41}, "principal_values_in_HSE06_MHz": [-0.81, 0.74, -0.43], "axis_of_b_in_HSE06": "0.56 0.78 0.29"}, {"nucleus": "¹⁷O", "count": 1, "role": "the one with the most spin in HSE06", "place_Å": "-2.07 -0.57 -1.66", "neighbours": "1 Si at 1.66 Å", "spin_on_each_atom": {"HSE06": 0.929, "DD-PBE0": 0.952, "r²SCAN": 0.902, "PBEsol": 0.845}, "spin_in_its_sphere_in_HSE06": {"s": 0.012, "p": 0.72}, "isotropic_a_MHz": {"HSE06": -19.6, "DD-PBE0": -25.0, "r²SCAN": -46.5}, "core's_part_of_a_in_HSE06_MHz": 56.3, "axial_b_MHz": {"HSE06": -67.5, "DD-PBE0": -68.6, "r²SCAN": -66.1, "PBEsol": -58.2}, "principal_values_in_HSE06_MHz": [-155, 48.2, 47.5], "axis_of_b_in_HSE06": "0.48 -0.59 0.65", "quadrupole_coupling_eQVzz/h_MHz": {"HSE06": -15.8, "DD-PBE0": -16.1, "r²SCAN": -15.3, "PBEsol": -13.3}, "η_in_HSE06": 0.46}, {"nucleus": "¹⁷O", "count": 1, "place_Å": "-0.62 -1.85 1.91", "from_the_nearest_atom_with_the_most_spin_Å": 4.07, "neighbours": "1 Si at 1.68 Å and 1 Al at 1.81 Å", "spin_on_each_atom": {"HSE06": 0.711, "DD-PBE0": 0.865, "r²SCAN": 0.549, "PBEsol": 0.44}, "spin_in_its_sphere_in_HSE06": {"s": 0.011, "p": 0.578}, "isotropic_a_MHz": {"HSE06": -22.1, "DD-PBE0": -31.1, "r²SCAN": -32.3, "PBEsol": -8.04}, "core's_part_of_a_in_HSE06_MHz": 45.8, "axial_b_MHz": {"HSE06": -54.8, "DD-PBE0": -65.4, "r²SCAN": -42.6, "PBEsol": -33.0}, "principal_values_in_HSE06_MHz": [-132, 33.0, 32.5], "axis_of_b_in_HSE06": "0.39 0.57 0.72", "quadrupole_coupling_eQVzz/h_MHz": {"HSE06": -11.5, "DD-PBE0": -14.5, "r²SCAN": -8.06, "PBEsol": -5.54}, "η_in_HSE06": 0.68}, {"nucleus": "¹⁷O", "count": 1, "place_Å": "0.50 -2.41 -0.48", "from_the_nearest_atom_with_the_most_spin_Å": 3.37, "neighbours": "1 Si at 1.61 Å and 1 Al at 1.69 Å", "spin_on_each_atom": {"HSE06": 0.098, "DD-PBE0": 0.044, "r²SCAN": 0.13, "PBEsol": 0.132}, "spin_in_its_sphere_in_HSE06": {"s": 0.003, "p": 0.087}, "isotropic_a_MHz": {"HSE06": -7.13, "DD-PBE0": -6.31, "r²SCAN": -9.95, "PBEsol": -4.71}, "core's_part_of_a_in_HSE06_MHz": 6.94, "axial_b_MHz": {"HSE06": -7.97, "DD-PBE0": -3.76, "r²SCAN": -10.1, "PBEsol": -9.48}, "principal_values_in_HSE06_MHz": [-23.1, 1.36, 0.32], "axis_of_b_in_HSE06": "-0.64 -0.37 0.67", "quadrupole_coupling_eQVzz/h_MHz": {"HSE06": -3.51, "DD-PBE0": -4.05, "r²SCAN": -2.94, "PBEsol": -2.91}, "η_in_HSE06": 0.55}, {"nucleus": "²⁹Si", "count": 1, "place_Å": "-2.00 -1.73 -2.84", "from_the_nearest_atom_with_the_most_spin_Å": 1.66, "neighbours": "4 O at 1.60 to 1.66 Å", "spin_on_each_atom": {"HSE06": -0.004, "DD-PBE0": -0.003, "r²SCAN": -0.008, "PBEsol": -0.008}, "spin_in_its_sphere_in_HSE06": {"s": -0.004, "p": -0.009, "d": 0.002}, "isotropic_a_MHz": {"HSE06": 18.7, "DD-PBE0": 19.5, "r²SCAN": 19.9, "PBEsol": 19.9}, "axial_b_MHz": {"HSE06": -0.4, "DD-PBE0": -0.33, "r²SCAN": -0.31, "PBEsol": -0.38}, "principal_values_in_HSE06_MHz": [19.4, 18.9, 17.9], "axis_of_b_in_HSE06": "0.00 0.62 0.78"}, {"nucleus": "¹⁷O", "count": 1, "place_Å": "1.94 -0.97 1.59", "from_the_nearest_atom_with_the_most_spin_Å": 5.17, "neighbours": "1 Si at 1.60 Å and 1 Al at 1.68 Å", "spin_on_each_atom": {"HSE06": 0.081, "DD-PBE0": 0.035, "r²SCAN": 0.116, "PBEsol": 0.119}, "spin_in_its_sphere_in_HSE06": {"s": 0.001, "p": 0.071}, "isotropic_a_MHz": {"HSE06": -2.73, "DD-PBE0": -2.1, "r²SCAN": -5.96, "PBEsol": -1.77}, "core's_part_of_a_in_HSE06_MHz": 5.77, "axial_b_MHz": {"HSE06": -6.91, "DD-PBE0": -3.34, "r²SCAN": -9.41, "PBEsol": -9.19}, "principal_values_in_HSE06_MHz": [-16.6, 4.27, 4.11], "axis_of_b_in_HSE06": "0.77 0.04 -0.64", "quadrupole_coupling_eQVzz/h_MHz": {"HSE06": -3.58, "DD-PBE0": -4.05, "r²SCAN": -3.06, "PBEsol": -3.11}, "η_in_HSE06": 0.72}, {"nucleus": "²⁹Si", "count": 1, "place_Å": "-2.12 -1.62 2.63", "from_the_nearest_atom_with_the_most_spin_Å": 4.41, "neighbours": "4 O at 1.59 to 1.68 Å", "spin_on_each_atom": {"HSE06": -0.011, "DD-PBE0": -0.011, "r²SCAN": -0.011, "PBEsol": -0.006}, "spin_in_its_sphere_in_HSE06": {"s": -0.003, "p": -0.009, "d": -0.002}, "isotropic_a_MHz": {"HSE06": 14.2, "DD-PBE0": 16.4, "r²SCAN": 12.5, "PBEsol": 9.31}, "axial_b_MHz": {"HSE06": 0.38, "DD-PBE0": 0.41, "r²SCAN": 0.26, "PBEsol": 0.17}, "principal_values_in_HSE06_MHz": [14.9, 14.1, 13.4]}], "agreement_between_methods": {"about": "Each is against HSE06. The overlap is 1 − Σ|s − s′|/Σ(|s| + |s′|) over all atoms, and is 1 where their spins are the same. The counts and the mean are over the shells above that have a principal value of 5 MHz or more in HSE06, and the mean is of the changes' sizes, in the principal value whose axis lies nearest to that of HSE06's largest.", "DD-PBE0": {"overlap_of_the_atoms'_spins": 0.91, "shells_with_the_same_sign_of_a": "7 of 7", "same_strongest_shell": true, "mean_change_in_the_largest_principal_value_percent": 19}, "r²SCAN": {"overlap_of_the_atoms'_spins": 0.9, "shells_with_the_same_sign_of_a": "7 of 7", "same_strongest_shell": true, "mean_change_in_the_largest_principal_value_percent": 18}, "PBEsol": {"overlap_of_the_atoms'_spins": 0.83, "shells_with_the_same_sign_of_a": "7 of 7", "same_strongest_shell": true, "mean_change_in_the_largest_principal_value_percent": 21}}, "host_crystal": {"space_group": "P3_221", "primitive_cell_Å": ["4.9192 0.0000 0.0000", "-2.4596 4.2602 0.0000", "0.0000 0.0000 5.4160"], "supercell_matrix": [[-2, 1, 0], [-2, -3, 0], [2, 1, 2]], "nearest_image_Å": 13}, "run_times": ["a rough start in PBEsol or PBEsol+U, an HSE06 relaxation, and the couplings in HSE06 and then in the three other methods, in VASP (144 atoms): 6,886 s on 16 vCPUs (Intel Xeon)."]}